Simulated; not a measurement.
{"formula": "Rb3KMg2Sn2", "space_group": "Pm", "property": "Bader charges", "method": {"name": "r²SCAN, with Bader's analysis of the density", "program": "our DFT code", "known_error": "In our tests on over 100 crystals, our DFT code's and VASP's mean charges of an element differed by 0.01 e in the median, and by about 0.3 e at most, in perchlorates, where our DFT code's match a calculation with all the electrons."}, "notes": ["A Bader charge is not an oxidation state: in a salt it's usually smaller, and in an alloy it also counts how the atoms share the space.", "Our own script averages the atoms' charges, and gives any maximum of the density on a bond between two like atoms of a non-metal or metalloid to those atoms.", "The values leave out spin–orbit coupling."], "caution": "The crystal's structure or ground state is in some doubt; see the notes after the results.", "structure": {"cell": {"a": 7.193, "b": 6.641, "c": 7.303, "beta": 103.91}, "sites": [["Rb", "1a", 0, 0, 0], ["Rb", "1a", 0.3428, 0, 0.6649], ["Rb", "1b", 0.0747, 0.5, 0.3894], ["K", "1b", 0.7307, 0.5, 0.724], ["Mg", "2c", 0.5388, 0.2499, 0.1974], ["Sn", "1a", 0.7861, 0, 0.4504], ["Sn", "1b", 0.2947, 0.5, 0.9413]], "relaxed_in": "r²SCAN", "starting_structure": "a calculated one from the Open Quantum Materials Database"}, "values": {"mean_charges_e": {"Rb": 0.69, "K": 0.74, "Mg": 1.05, "Sn": -2.46}, "mean_basin_volumes_Å3": {"Rb": 34.9, "K": 28.1, "Mg": 20.8, "Sn": 82.1}}, "ground_state": {"method": "r²SCAN", "program": "our DFT code", "energy_above_hull_meV_per_atom": 2, "magnetic_order": "none"}, "notes_on_the_results": {"notes": ["The remaining notes are on the crystal's structure and ground state.", "In r²SCAN, a gap as narrow as this crystal's is often half the real one, or less."]}, "run_times": {"this_property": ["Our DFT code, r²SCAN single point with Bader charges (8 atoms, 120 k-points): 48 s on 4 vCPUs (Intel Xeon)."]}}